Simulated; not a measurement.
{"formula": "Y2RuGe", "space_group": "Amm2", "property": "plasma frequency and Fermi velocity", "method": {"name": "r²SCAN", "program": "The DFT code and BoltzTraP2 26.3.1", "known_error": "In our tests on 28 metals, its plasma frequencies missed the measured ones by 13% in the median and were mostly too high, most of all in the magnets Fe and FeSn, at 1.7 and 2.6 times the measured."}, "notes": ["BoltzTraP2 interpolated the bands from 385 irreducible k-points. The sums over the Fermi surface are at 300 K, without spin–orbit coupling. The plasma frequency is Drude's, unscreened. All electrons are taken to have one mean free path λ, which isn't calculated. Correlations that make electrons heavier are left out."], "structure": {"cell": {"a": 3.804, "b": 4.265, "c": 10.936}, "sites": [["Y", "2a", 0, 0, 0], ["Y", "2b", 0.5, 0, 0.2819], ["Ru", "2a", 0, 0, 0.7314], ["Ge", "2b", 0.5, 0, 0.579]], "relaxed_in": "r²SCAN", "starting_structure": "a calculated one from the Alexandria database"}, "values": {"plasma_frequency_eV": 2.94, "rms_fermi_velocity_1e5_m_per_s": 3.98, "resistivity_times_mean_free_path_1e-16_ohm_m2": 23.9, "lowest_plasma_frequency_eV": 2.13, "highest_plasma_frequency_eV": 3.34, "resistivity_times_mean_free_path_along_best_axis_1e-16_ohm_m2": 19.0, "resistivity_times_mean_free_path_along_worst_axis_1e-16_ohm_m2": 39.1}, "ground_state": {"method": "r²SCAN", "program": "dft", "energy_above_hull_meV_per_atom": 54, "magnetic_order": "none"}, "notes_on_the_results": {"notes": ["The plasma frequency is 3.34 eV along a, 3.21 along b and 2.13 along c, with a root mean square of 2.94. On their own k-mesh, these sums have 0.46 states per eV and atom at the Fermi level.", "The resistivity times λ is 19.0 × 10⁻¹⁶ Ω m² along a, 21.2 along b and 39.1 along c, with a harmonic mean of 23.9."]}, "run_times": {"this_property": ["r²SCAN single point with band energies, 3 runs (4 atoms, 480 k-points): from 13 s (bands at 161 k-points) to 20 s (bands at 320 k-points) on 4 vCPUs (AMD EPYC), summing to 49 s.", "BoltzTraP2, band interpolation and Boltzmann transport, 2 runs (4 atoms): 4 s (4 bands, 385 irreducible k-points) and 5 s (3 bands, 161 irreducible k-points) on 4 vCPUs (Intel Xeon).", "Together these used 3.9 vCPU-minutes."]}}